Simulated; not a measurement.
{"formula": "YAgCr2O8", "space_group": "I-4", "property": "Seebeck coefficient against doping and temperature", "of": {"carriers": "holes"}, "method": {"name": "Boltzmann equation at a constant relaxation time, on r²SCAN's bands with spin–orbit coupling", "program": "The DFT code and BoltzTraP2 26.3.1", "known_error": "In our only tests with gaps over 1 eV in r²SCAN, on three oxides and TiCoSb, whose gaps reach 2.2 eV, it fell short of all 14 measured coefficients, typically by a third."}, "notes": ["BoltzTraP2 interpolated the bands from 140 k-points that symmetry leaves distinct, and misses further points near the edges by about 1 meV.", "Each mass is that of one parabolic band with as many holes and the same conductivity or Seebeck coefficient. Those are of the holes alone, and count the undoped crystal's own among them.", "The values without an axis are for grains of all orientations side by side.", "While one sign of carrier conducts, the coefficient depends on how the relaxation time changes with energy, and not on its length. The second set of values has scattering in proportion to the density of states, which in doped crystals missed measurements by more, nearly always falling short, and sometimes had the wrong sign.", "Doping only moves the Fermi level in the static crystal's bands, which is crude at 10²¹ per cm³. Phonon drag and polarons are left out, and whether the crystal can be so doped or so heated isn't calculated.", "The remaining notes are on the crystal's structure and ground state.", "The gap in r²SCAN is typically 20 to 30% too narrow, by our tests."], "caution": "Some of these results are doubtful; see the notes after them.", "structure": {"cell": {"a": 5.024, "c": 11.407}, "sites": [["Ag", "2a", 0, 0, 0], ["Y", "2c", 0, 0.5, 0.25], ["Cr", "2b", 0, 0, 0.5], ["Cr", "2d", 0, 0.5, 0.75], ["O", "8g", 0.12, 0.2427, 0.4178], ["O", "8g", 0.1363, 0.7453, 0.8254]], "relaxed_in": "r²SCAN", "starting_structure": "a calculated one, made by putting other elements into a structure from the Materials Project or the Crystallography Open Database and relaxing it with the learned potential PET-OMat"}, "values": {"net_doping_per_cm3": [1e+18, 1e+19, 1e+20, 1e+21], "seebeck_coefficient_microvolt_per_K": {"300 K": [757, 559, 361, 169], "600 K": [815, 617, 419, 220], "900 K": [364, 644, 452, 254]}, "seebeck_coefficient_with_scattering_by_density_of_states_microvolt_per_K": {"300 K": [715, 517, 320, 137], "600 K": [794, 596, 398, 202], "900 K": [-440, 586, 438, 241]}, "seebeck_coefficient_by_axis_microvolt_per_K": {"a": {"300 K": [757, 559, 361, 169], "600 K": [813, 615, 416, 218], "900 K": [382, 640, 448, 249]}, "c": {"300 K": [760, 562, 364, 171], "600 K": [843, 645, 447, 253], "900 K": [195, 685, 499, 304]}}, "conductivity_over_relaxation_time_1e18_per_ohm_m_s": {"300 K": [0.0041, 0.041, 0.41, 3.6], "600 K": [0.0026, 0.026, 0.26, 2.4], "900 K": [0.0027, 0.019, 0.18, 1.7]}, "conductivity_over_relaxation_time_by_axis_1e18_per_ohm_m_s": {"a": {"300 K": [0.0058, 0.058, 0.57, 5.0], "600 K": [0.0036, 0.036, 0.36, 3.3], "900 K": [0.0036, 0.026, 0.25, 2.4]}, "c": {"300 K": [0.00077, 0.0077, 0.076, 0.67], "600 K": [0.00053, 0.0053, 0.052, 0.5], "900 K": [0.00077, 0.0046, 0.045, 0.44]}}, "undoped_seebeck_coefficient_microvolt_per_K": {"900 K": -609}, "undoped_seebeck_coefficient_with_scattering_by_density_of_states_microvolt_per_K": {"900 K": -763}, "undoped_seebeck_coefficient_by_axis_microvolt_per_K": {"a": {"900 K": -596}, "c": {"900 K": -698}}, "undoped_conductivity_over_relaxation_time_1e18_per_ohm_m_s": {"900 K": 0.0035}, "undoped_conductivity_over_relaxation_time_by_axis_1e18_per_ohm_m_s": {"a": {"900 K": 0.0046}, "c": {"900 K": 0.0014}}, "undoped_carriers_of_each_sign_per_cm3": {"900 K": 2.4e+17}, "fermi_level_below_the_valence_band_top_eV": {"300 K": [-0.18, -0.12, -0.06, 0.01], "600 K": [-0.41, -0.29, -0.17, -0.04], "900 K": [-0.65, -0.47, -0.29, -0.11]}, "conductivity_mass_in_electron_masses": {"300 K": [6.8, 6.8, 6.9, 7.9], "600 K": [11, 11, 11, 12], "900 K": [15, 15, 15, 16]}, "seebeck_mass_in_electron_masses": {"300 K": [7.7, 7.7, 7.7, 7.3], "600 K": [6.0, 6.0, 6.0, 5.7], "900 K": [5.2, 5.2, 5.2, 5.0]}, "highest_power_factor_over_relaxation_time_1e10_W_per_m_K2_s": {"300 K": 10, "600 K": 12, "900 K": 11}, "doping_at_that_power_factor_per_cm3": {"300 K": 8e+20, "600 K": 1e+21, "900 K": 1e+21}, "seebeck_coefficient_at_that_power_factor_microvolt_per_K": {"300 K": 184, "600 K": 220, "900 K": 254}, "gap_of_these_bands_eV": 1.36}, "ground_state": {"method": "r²SCAN", "program": "dft", "energy_above_hull_meV_per_atom": 7, "magnetic_order": "none"}, "notes_on_the_results": {"notes": ["The undoped crystal's own electrons and holes change the coefficient by 10 μV/K or more up to 10¹⁸ per cm³ at 900 K, and the second set's often at heavier doping and lower temperature too. Those values hang on the gap, and on giving electrons and holes the same relaxation time. r²SCAN usually makes a gap too narrow. HSE06 gives these bands a gap of 2.37 eV.", "The holes are so heavy that they may hop rather than move in bands, which the calculation assumes.", "The bands have a gap of 1.36 eV, against a gap of 1.44 eV without spin–orbit coupling.", "Within 0.3 eV of their top, the valence bands have maxima at a point near k = (0.1, 0.46, 0.01) (4 valleys, in one spin–orbit branch), at the zone-boundary point k = (0.5, 0, 0.5) (4 valleys, in one spin–orbit branch, 0.03 eV lower), at the zone-boundary point k = (0, 0, 1) (one valley, in one spin–orbit branch, 0.08 eV lower), at a point near k = (0.21, 0.26, 0) (4 valleys, in one spin–orbit branch, 0.18 eV lower) and further off at other points. Here k is in the reciprocal axes of the conventional cell. Valleys with a barrier of under 15 meV between them count as one. Where the coupling parts the spins, a valley that is named for a point may lie beside it.", "The undoped values hang on the gap, and the coefficient above all on the assumption that electrons and holes have the same relaxation time. At 300 and 600 K the gap is too wide for the sums to give them.", "The highest power factor is sought among the dopings of 10¹⁷ to 10²¹ per cm³ that give the coefficient the carriers' own sign, and leave the Fermi level within 0.5 eV of the gap. At 600 and 900 K it is still rising at one of those limits."]}, "run_times": {"this_property": ["r²SCAN+SOC single point with band energies, 2 runs (12 atoms, 75 k-points): 14 s (bands at 44 k-points) and 25 s (bands at 136 k-points) on 16 vCPUs (AMD EPYC).", "BoltzTraP2, band interpolation and Boltzmann transport (12 atoms, 22 bands, 140 irreducible k-points): 8 s on 4 vCPUs (AMD EPYC).", "BoltzTraP2, band interpolation and search for valleys (12 atoms, 22 bands, 140 irreducible k-points): 3 s on 4 vCPUs (AMD EPYC).", "Together these used 11 vCPU-minutes."]}}